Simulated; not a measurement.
{"formula": "Sc2S3", "space_group": "Fddd", "property": "electronic permittivity and Born charges", "method": {"name": "HSE06 perturbation theory, with the ions held, on the structure from r²SCAN", "program": "dft", "known_error": "In our tests of HSE06 on 19 crystals without moments, the electronic permittivity was typically 2% from the measured one, and at worst 35% too low."}, "notes": ["The structure's stability wasn't tested in HSE06.", "The remaining notes are on the crystal's structure and ground state.", "The gap in r²SCAN is typically 20 to 30% too narrow, by our tests."], "caution": "Some of these results are doubtful; see the notes after them.", "values": {"electronic_permittivity": null, "refractive_index": null, "principal_refractive_indices": null, "birefringence": null, "reflectance_below_the_gap": null, "electronic_polarisability_Å3_per_formula_unit": null, "electronic_permittivity_tensor": null, "born_charges_e": null}, "structure": {"origin_choice": 2, "cell": {"a": 7.413, "b": 10.42, "c": 22.12}, "sites": [["Sc", "16g", 0.125, 0.125, 0.0414], ["Sc", "16g", 0.125, 0.125, 0.3774], ["S", "16e", 0.3653, 0.125, 0.125], ["S", "32h", 0.1166, 0.3702, 0.2056]], "relaxed_in": "r²SCAN", "starting_structure": "a calculated one from the Materials Project"}, "ground_state": {"method": "r²SCAN", "program": "dft", "energy_above_hull_meV_per_atom": 0, "magnetic_order": "none"}, "notes_on_the_results": {"notes": ["The numbers that follow are only as calculated, and are too unsure to count as results. The response to a field didn't converge with the k-points of our usual mesh, and a run on a finer one gave no result.", "Electronic permittivity ε∞, with the ions held: 6.16 along a, 6.36 along b and 6.38 along c, with a mean of 6.30. Well below the gap and above the vibrations, the mean gives a refractive index of 2.511, and the birefringence is 0.043.", "Born charges in e, as means over directions: Sc1 +3.56 (principal values +2.45, +3.68 and +4.53), Sc2 +3.99 (principal values +3.10, +3.26 and +5.61), S1 −2.44 (principal values −3.52, −2.21 and −1.60), S2 −2.55 (principal values −3.62, −2.33 and −1.70).", "Where the gap without exact exchange is narrow or closed, as it is here, HSE06's electronic permittivity can be far off."]}, "run_times": {"this_property": ["HSE06 single point (20 atoms, 25 k-points): 75 s on 16 vCPUs (AMD EPYC).", "HSE06 DFPT permittivity and Born charges with their ground state (20 atoms, 25 k-points): 22 min on 16 vCPUs (AMD EPYC).", "r²SCAN DFPT permittivity and Born charges with their ground state, 2 runs (20 atoms): 2.3 min (25 k-points) and 6.8 min (48 k-points, 256-point k-mesh for the field's response in a reduced basis) on 16 vCPUs.", "HSE06 DFPT permittivity and Born charges with their ground state, unfinished (20 atoms, 96 k-points): 5.0 h on 32 vCPUs (Intel Xeon).", "Together these used 169 vCPU-hours."]}}